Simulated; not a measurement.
{"formula": "Mg3Ag4Ga4", "space_group": "C2/m", "property": "electric field gradients and quadrupole couplings", "method": {"name": "r²SCAN", "program": "dft", "known_error": "In our tests on 74 crystals, 83 quadrupole couplings of various elements lay typically 10% from the measured ones, and within 25% four times in five, though small ones can be far off."}, "notes": ["The gradients are for atoms at rest. Vzz is the tensor's principal value of largest size. A coupling is the size of eQVzz/h, for the isotope's tabulated quadrupole moment Q (Stone, IAEA, INDC(NDS)-0833, 2021). A site's number counts its element's sites in the structure's order."], "caution": "Some of these results are doubtful; see the notes after them.", "structure": {"cell": {"a": 28.122, "b": 4.546, "c": 3.076, "beta": 95.77}, "sites": [["Mg", "2a", 0, 0, 0], ["Mg", "4i", 0.3618, 0, 0.8657], ["Ag", "4i", 0.0907, 0, 0.5829], ["Ag", "4i", 0.2681, 0, 0.2649], ["Ga", "4i", 0.1834, 0, 0.6792], ["Ga", "4i", 0.4546, 0, 0.4585]], "relaxed_in": "r²SCAN", "starting_structure": "a calculated one from the Alexandria database"}, "values": {"sites": {"Mg1": {"Vzz_1e21_V_per_m2": 0.58, "asymmetry": 0.51, "isotope": "25Mg", "quadrupole_coupling_size_MHz": 2.77, "highest_NQR_line_MHz": 0.794}, "Mg2": {"Vzz_1e21_V_per_m2": -0.17, "asymmetry": 0.86, "isotope": "25Mg", "quadrupole_coupling_size_MHz": 0.83, "highest_NQR_line_MHz": 0.225}, "Ag1": {"Vzz_1e21_V_per_m2": 6.68, "asymmetry": 0.1}, "Ag2": {"Vzz_1e21_V_per_m2": 2.7, "asymmetry": 0.68}, "Ga1": {"Vzz_1e21_V_per_m2": 7.54, "asymmetry": 0.25, "Vzz_axis": "along c", "isotope": "69Ga", "quadrupole_coupling_size_MHz": 31.2, "highest_NQR_line_MHz": 15.8}, "Ga2": {"Vzz_1e21_V_per_m2": 7.98, "asymmetry": 0.03, "Vzz_axis": "along c", "isotope": "69Ga", "quadrupole_coupling_size_MHz": 33.0, "highest_NQR_line_MHz": 16.5}}}, "ground_state": {"method": "r²SCAN", "program": "dft", "energy_above_hull_meV_per_atom": 23, "magnetic_order": "none"}, "notes_on_the_results": {"notes": ["By Löwdin's projections, Ga1's p orbital along the axis of Vzz holds 0.76 electrons, and the two across it 1.08 each on average; Ga2's p orbital along the axis of Vzz holds 0.77 electrons, and the two across it 1.05 each on average. These counts move charge from anions to cations, so they compare only between sites with like neighbours, and to about 0.03 electron. In our tests such counts followed large changes of a gradient, but not always those of about 10%.", "At Mg1, Mg2, Ag1 and Ag2, a coarser mesh of k-points may change the gradient by up to a quarter, or by 0.04 × 10²¹ V/m² where it is small.", "Where the asymmetry is near 1, Vzz's sign and axis say little.", "The remaining notes are on the crystal's structure and ground state.", "The crystal's relaxation began in space group P-1 with 11 atoms in the primitive cell, and ended within 0.03 Å of the higher symmetry of space group C2/m."]}, "run_times": {"this_property": ["r²SCAN single point with electric field gradients, 2 runs (11 atoms): 21 s (468 k-points) and 38 s (1,056 k-points) on 16 vCPUs (AMD EPYC).", "r²SCAN single point (11 atoms, 468 k-points): 27 s on 16 vCPUs (AMD EPYC).", "Together these used 23 vCPU-minutes."]}}